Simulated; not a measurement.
{"property": "hyperfine couplings of a paramagnetic defect, as ESR and ENDOR would see them", "host": "hafnon, HfSiO₄", "formula": "HfSiO4", "defect": "Sc on a site of Hf", "symbol": "Sc_Hf", "charge": 1, "spin_S": "1", "method": "Every coupling is calculated by DFT, and not measured, in the plane-wave PAW program VASP 6.6.1 (a patched build), with the tensors as in Szász, Hornos, Marsman and Gali (Phys. Rev. B 88, 075202). Each is under its method's name: the screened hybrid HSE06; DD-PBE0, an unscreened hybrid with a share of 1/ε∞ = 0.269 of exact exchange (with ε∞ from r²SCAN in our DFT code); the meta-GGA r²SCAN; or the GGA PBEsol. With less exact exchange a trapped carrier tends to spread further. The cell has 180 sites, on r²SCAN's lattice from our DFT code, with the Γ point alone, a cutoff of 400 eV and the PAW files Hf_sv, O, Sc_sv and Si_GW. The starting structure and the spin came from an earlier search over sites, shapes and spins, in r²SCAN and HSE06 in our DFT code. HSE06 relaxed it at that spin, aiming at forces under 0.05 eV/Å. Each method was then made self-consistent at that one structure and spin, from HSE06's orbitals. The contact term includes VASP's perturbative term for the core's polarisation at O and Sc, which VASP finds with a GGA's potential in every method. It leaves out the frozen core's polarisation at Hf and Si. No quadrupole coupling is given for Hf, as the field gradient there depends too much on the PAW file or on spin–orbit coupling. No zero-field splitting is given, since this method can't give one for spins on heavier atoms or on separate anions. The calculation is scalar-relativistic, with no spin–orbit coupling, and so has no g shift and no orbital term. It has no vibrations either. Nuclear spins, moments and abundances are from EasySpin's table, after Stone (IAEA INDC(NDS)-0658 and 0650).", "lab_check": "For nuclei other than transition-metal guests' own, the method passed its check against 73 measured couplings of 45 centres: HSE06's median error in a coupling's size was 7%, with 65 within 30%. DD-PBE0's was 7%, r²SCAN's 10% and PBEsol's 19%. HSE06's median error in 16 measured quadrupole couplings' sizes was 8%, and 58 of 71 centres had the point group of their source's model. Signs weren't checked, and many of the measured values were read from abstracts or from others' tables. Another 8 measured centres have no finished calculation.", "known_error": "In tests in HSE06 on a few centres, the largest coupling of the atom with the most spin changed by up to 7% in a cell twice as large (5 centres, in SiC, AlN, Si₃N₄ and HfO₂), by up to 3% with a higher cutoff and finer grids (9 centres), and by under 1% when relaxed further (10). In the first two of those tests, weaker couplings changed by up to 11% and 6%. All of those were at the Γ point. For five more centres in smaller cells of InGaZnO₄, In₂O₃ and ZnO, three of them at a mean-value point, the higher cutoff and finer grids changed none by over 4%. In narrower gaps the spin reaches further, and the errors are larger: for Se⁺ in Si, in PBEsol, 512 sites on a mesh changed the nearest Si's coupling by about 20%, and a weaker one by over a factor of two. Each PAW file was tested on a few small radicals or free ions, against all-electron X2C in PySCF in the same functional, with the coupling's operator by our own code. Each isotope below has VASP's error in a for the worst test with s-like spin, and for the worst with pure p or d spin, whose a comes from polarisation alone, where there was such a test. Those errors are percentages of the all-electron HSE06 value, and a positive one lies on the side away from zero. With p or d spin, much of r²SCAN's and PBEsol's difference from HSE06 in a is this error in the core's treatment, so b and the atoms' spins compare the functionals more fairly. The field gradients weren't tested in that way. Quadrupole couplings of B, Zn, Ga, Ge and In may be somewhat off. Searching 47 defects again, with three times the random moves, found a state that was over 0.1 eV lower at 5 of their 154 stable charges (3%), all in oxides.", "definitions": "Couplings are for H = S·A·I, with the state's whole spin S, and include the sign of the isotope's magnetic moment. The isotropic part a is the contact term. The axial part b is half of the dipolar principal value of largest size, so an axial tensor has a + 2b along its axis and a − b across it. At g = 2, 28.0 MHz splits a line by 1 mT. Vzz is the electric field gradient's principal value of largest size, and η is |Vxx − Vyy|/|Vzz|. In the methods other than HSE06, b and Vzz are from the principal values whose axes lie nearest to HSE06's. An atom's spin is the net spin, in electrons, of all the space that is nearer to it than to any other atom, so a vacancy's is shared among its neighbours. The parts by angular momentum are those within its PAW sphere, which misses much of a diffuse orbital and can take in some of a neighbour's. Places are in Å from the defect's middle. They and the axes are in the Cartesian frame of the primitive cell below. A small v is a vacancy.", "notes": ["The search met a lower state, at this charge or another, in which the host had rearranged further or another defect had formed. That state wasn't taken as a start."], "structure_in_HSE06": {"in_words": "One Sc lies on an 8-fold site of Hf, with 8 O at 2.05 to 2.77 Å.", "atoms_as_element_x_y_z_spin": ["Sc 0.00 0.00 0.00 -0.01", "O 1.97 0.10 -0.56 0.01", "O -0.13 -2.05 0.25 0.01", "O 1.12 0.05 1.82 0.00", "O -0.13 2.14 0.17 0.03", "O -1.36 0.06 1.78 0.00", "O -2.19 0.10 -0.65 0.79", "O -0.14 -1.05 -2.03 0.09", "O -0.30 1.44 -2.35 0.65", "Si -0.14 0.06 2.85 0.00", "O -1.31 3.27 -3.55 0.24"]}, "spin_on_all_atoms_by_element": {"HSE06": {"Hf": -0.03, "O": 2.06, "Sc": -0.01, "Si": -0.03}, "DD-PBE0": {"Hf": -0.03, "O": 2.06, "Sc": -0.01, "Si": -0.03}, "r²SCAN": {"Hf": -0.03, "O": 2.08, "Sc": -0.01, "Si": -0.04}, "PBEsol": {"Hf": -0.03, "O": 2.06, "Sc": -0.01, "Si": -0.02}}, "isotopes": {"⁴⁵Sc": {"I": "7/2", "γ/2π_MHz/T": 10.359, "Q_barn": -0.22, "natural_abundance_percent": 100.0, "tests_on_radicals": {"with pure d spin": {"all_electron_a_in_HSE06_MHz": -230, "VASP's_error_percent": {"HSE06": 3, "r²SCAN": -24, "PBEsol": 4}}, "with s-like spin": {"all_electron_a_in_HSE06_MHz": 1569, "VASP's_error_percent": {"HSE06": -4, "r²SCAN": 1, "PBEsol": -4}}, "VASP's_error_in_b_in_HSE06_percent": 13}}, "¹⁷O": {"I": "5/2", "γ/2π_MHz/T": -5.774, "Q_barn": -0.0256, "natural_abundance_percent": 0.038, "tests_on_radicals": {"with s-like spin": {"all_electron_a_in_HSE06_MHz": -275, "VASP's_error_percent": {"HSE06": 3, "r²SCAN": 15, "PBEsol": 6}}, "with pure p spin": {"all_electron_a_in_HSE06_MHz": -58.8, "VASP's_error_percent": {"HSE06": 5, "r²SCAN": 69, "PBEsol": 19}}, "VASP's_error_in_b_in_HSE06_percent": 2}}, "²⁹Si": {"I": "1/2", "γ/2π_MHz/T": -8.465, "natural_abundance_percent": 4.6832, "tests_on_radicals": {"with s-like spin": {"all_electron_a_in_HSE06_MHz": -416, "VASP's_error_percent": {"HSE06": 1, "r²SCAN": -5, "PBEsol": 2}}, "with pure p spin": {"all_electron_a_in_HSE06_MHz": -145, "VASP's_error_percent": {"HSE06": 3, "r²SCAN": -15, "PBEsol": 8}}, "VASP's_error_in_b_in_HSE06_percent": -1}}, "¹⁷⁷Hf": {"I": "7/2", "γ/2π_MHz/T": 1.728, "Q_barn": 3.37, "natural_abundance_percent": 18.6, "tests_on_radicals": {"with pure d spin": "none", "with s-like spin": {"all_electron_a_in_HSE06_MHz": 511, "VASP's_error_percent": {"HSE06": 10, "r²SCAN": 10, "PBEsol": 12}}, "VASP's_error_in_b_in_HSE06_percent": -7}}}, "about_the_shells": "No symmetry was imposed on the runs. The approximate point group has those of the crystal's operations that keep the nearby atoms within 0.07 Å (0.2 Å in a flexible network, if its bonds match), and the main spins and their couplings within 15%, in HSE06 or on a mesh if one was run. Spins and tensors are averaged over it, since the supercell and its k-point often have less symmetry than the defect. Where they split like nuclei by more than that, the group found is too low. A shell is the nuclei of one element that lie about as far from the defect's middle and whose principal values match within about 5% of the largest, by symmetry or by chance. Its values are their mean, and its place, neighbours and axis are those of one of them. Only the defect's own atoms, those with the most spin and the most strongly coupled are given, and none that lies nearly as close to the defect's image in the next cell. The values are for one frozen structure, whose spin can be gathered on fewer atoms than ESR finds. A real centre that hops or tunnels between like distortions shows their average, and one on another of the host's sites may differ.", "approximate_point_group": "C1", "shells": [{"nucleus": "⁴⁵Sc", "count": 1, "role": "the defect's own", "place_Å": "0.00 0.00 0.00", "from_the_nearest_atom_with_the_most_spin_Å": 2.29, "neighbours": "8 O at 2.05 to 2.77 Å", "spin_on_each_atom": {"HSE06": -0.007, "DD-PBE0": -0.007, "r²SCAN": -0.009, "PBEsol": -0.006}, "spin_in_its_sphere_in_HSE06": {"s": -0.001, "p": -0.002, "d": -0.008}, "isotropic_a_MHz": {"HSE06": -7.81, "DD-PBE0": -7.91, "r²SCAN": -7.37, "PBEsol": -4.11}, "core's_part_of_a_in_HSE06_MHz": 0.5, "axial_b_MHz": {"HSE06": -0.39, "DD-PBE0": -0.4, "r²SCAN": -0.28, "PBEsol": -0.19}, "principal_values_in_HSE06_MHz": [-8.58, -7.71, -7.13], "axis_of_b_in_HSE06": "-0.02 0.42 0.91", "quadrupole_coupling_eQVzz/h_MHz": {"HSE06": -17.5, "DD-PBE0": -17.6, "r²SCAN": -17.6, "PBEsol": -16.5}, "η_in_HSE06": 0.48}, {"nucleus": "¹⁷O", "count": 1, "role": "the one with the most spin in HSE06", "place_Å": "-2.19 0.10 -0.65", "neighbours": "1 Si at 1.71 Å, 1 Sc at 2.29 Å and 1 Hf at 2.40 Å", "spin_on_each_atom": {"HSE06": 0.791, "DD-PBE0": 0.813, "r²SCAN": 0.571, "PBEsol": 0.422}, "spin_in_its_sphere_in_HSE06": {"s": 0.012, "p": 0.639}, "isotropic_a_MHz": {"HSE06": -23.7, "DD-PBE0": -24.5, "r²SCAN": -33.5, "PBEsol": -7.9}, "core's_part_of_a_in_HSE06_MHz": 50.6, "axial_b_MHz": {"HSE06": -59.9, "DD-PBE0": -61.5, "r²SCAN": -43.4, "PBEsol": -30.6}, "principal_values_in_HSE06_MHz": [-143, 36.8, 35.6], "axis_of_b_in_HSE06": "-0.11 0.98 0.14", "quadrupole_coupling_eQVzz/h_MHz": {"HSE06": -13.0, "DD-PBE0": -13.5, "r²SCAN": -8.31, "PBEsol": -4.8}, "η_in_HSE06": 0.43}, {"nucleus": "¹⁷O", "count": 1, "place_Å": "-0.30 1.44 -2.35", "from_the_nearest_atom_with_the_most_spin_Å": 2.87, "neighbours": "1 Si at 1.67 Å, 1 Hf at 2.15 Å and 1 Sc at 2.77 Å", "spin_on_each_atom": {"HSE06": 0.65, "DD-PBE0": 0.666, "r²SCAN": 0.555, "PBEsol": 0.463}, "spin_in_its_sphere_in_HSE06": {"s": 0.011, "p": 0.543}, "isotropic_a_MHz": {"HSE06": -25.9, "DD-PBE0": -26.4, "r²SCAN": -38.2, "PBEsol": -12.1}, "core's_part_of_a_in_HSE06_MHz": 43.3, "axial_b_MHz": {"HSE06": -50.8, "DD-PBE0": -52.1, "r²SCAN": -42.5, "PBEsol": -31.3}, "principal_values_in_HSE06_MHz": [-128, 25.9, 23.9], "axis_of_b_in_HSE06": "0.46 -0.50 0.74", "quadrupole_coupling_eQVzz/h_MHz": {"HSE06": -11.1, "DD-PBE0": -11.4, "r²SCAN": -8.72, "PBEsol": -5.88}, "η_in_HSE06": 0.7}, {"nucleus": "¹⁷O", "count": 1, "place_Å": "-1.31 3.27 -3.55", "from_the_nearest_atom_with_the_most_spin_Å": 4.39, "neighbours": "1 Si at 1.65 Å and 2 Hf at 2.18 to 2.28 Å", "spin_on_each_atom": {"HSE06": 0.238, "DD-PBE0": 0.231, "r²SCAN": 0.238, "PBEsol": 0.214}, "spin_in_its_sphere_in_HSE06": {"s": 0.006, "p": 0.207}, "isotropic_a_MHz": {"HSE06": -18.8, "DD-PBE0": -19.3, "r²SCAN": -21.9, "PBEsol": -10.4}, "core's_part_of_a_in_HSE06_MHz": 16.8, "axial_b_MHz": {"HSE06": -20.0, "DD-PBE0": -19.6, "r²SCAN": -19.6, "PBEsol": -16.8}, "principal_values_in_HSE06_MHz": [-58.8, 1.42, 0.96], "axis_of_b_in_HSE06": "-0.29 0.87 -0.39", "quadrupole_coupling_eQVzz/h_MHz": {"HSE06": 3.31, "DD-PBE0": 3.27, "r²SCAN": 3.08, "PBEsol": 2.64}, "η_in_HSE06": 0.5}, {"nucleus": "²⁹Si", "count": 1, "place_Å": "-3.53 0.08 -1.71", "from_the_nearest_atom_with_the_most_spin_Å": 1.71, "neighbours": "4 O at 1.60 to 1.71 Å", "spin_on_each_atom": {"HSE06": -0.012, "DD-PBE0": -0.012, "r²SCAN": -0.013, "PBEsol": -0.006}, "spin_in_its_sphere_in_HSE06": {"s": -0.003, "p": -0.01, "d": -0.002}, "isotropic_a_MHz": {"HSE06": 13.8, "DD-PBE0": 13.9, "r²SCAN": 12.6, "PBEsol": 8.95}, "axial_b_MHz": {"HSE06": 0.54, "DD-PBE0": 0.54, "r²SCAN": 0.39, "PBEsol": 0.23}, "principal_values_in_HSE06_MHz": [14.9, 13.7, 12.9], "axis_of_b_in_HSE06": "-0.22 0.97 0.11"}, {"nucleus": "¹⁷O", "count": 1, "place_Å": "-0.14 -1.05 -2.03", "from_the_nearest_atom_with_the_most_spin_Å": 2.73, "neighbours": "1 Si at 1.60 Å, 1 Hf at 2.19 Å and 1 Sc at 2.29 Å", "spin_on_each_atom": {"HSE06": 0.085, "DD-PBE0": 0.08, "r²SCAN": 0.114, "PBEsol": 0.119}, "spin_in_its_sphere_in_HSE06": {"s": 0.002, "p": 0.077}, "isotropic_a_MHz": {"HSE06": -5.38, "DD-PBE0": -5.5, "r²SCAN": -8.2, "PBEsol": -3.96}, "core's_part_of_a_in_HSE06_MHz": 6.28, "axial_b_MHz": {"HSE06": -4.2, "DD-PBE0": -4.13, "r²SCAN": -4.77, "PBEsol": -4.69}, "principal_values_in_HSE06_MHz": [-13.8, -4.76, 2.39], "quadrupole_coupling_eQVzz/h_MHz": {"HSE06": 3.04, "DD-PBE0": 3.06, "r²SCAN": 2.69, "PBEsol": 2.65}, "η_in_HSE06": 0.93}, {"nucleus": "²⁹Si", "count": 1, "place_Å": "-0.16 0.02 -3.22", "from_the_nearest_atom_with_the_most_spin_Å": 3.28, "neighbours": "4 O at 1.60 to 1.67 Å", "spin_on_each_atom": {"HSE06": -0.01, "DD-PBE0": -0.01, "r²SCAN": -0.012, "PBEsol": -0.008}, "spin_in_its_sphere_in_HSE06": {"s": -0.003, "p": -0.008, "d": -0.001}, "isotropic_a_MHz": {"HSE06": 12.7, "DD-PBE0": 12.9, "r²SCAN": 13.3, "PBEsol": 10.7}, "axial_b_MHz": {"HSE06": -0.37, "DD-PBE0": -0.38, "r²SCAN": -0.25, "PBEsol": -0.25}, "principal_values_in_HSE06_MHz": [13.5, 12.7, 12.0]}, {"nucleus": "¹⁷⁷Hf", "count": 1, "place_Å": "-0.11 3.45 -1.62", "from_the_nearest_atom_with_the_most_spin_Å": 4.07, "neighbours": "8 O at 2.06 to 2.28 Å", "spin_on_each_atom": {"HSE06": -0.013, "DD-PBE0": -0.013, "r²SCAN": -0.012, "PBEsol": -0.009}, "spin_in_its_sphere_in_HSE06": {"s": -0.001, "p": -0.001, "d": -0.012}, "isotropic_a_MHz": {"HSE06": -8.94, "DD-PBE0": -9.09, "r²SCAN": -8.17, "PBEsol": -6.47}, "axial_b_MHz": {"HSE06": -0.33, "DD-PBE0": -0.34, "r²SCAN": -0.29, "PBEsol": -0.24}, "principal_values_in_HSE06_MHz": [-9.59, -8.83, -8.39], "axis_of_b_in_HSE06": "0.28 0.68 0.67"}], "agreement_between_methods": {"about": "Each is against HSE06. The overlap is 1 − Σ|s − s′|/Σ(|s| + |s′|) over all atoms, and is 1 where their spins are the same. The counts and the mean are over the shells above that have a principal value of 5 MHz or more in HSE06, and the mean is of the changes' sizes, in the principal value whose axis lies nearest to that of HSE06's largest. DD-PBE0 has nearly HSE06's share of exact exchange in this host, so their agreement is little test.", "DD-PBE0": {"overlap_of_the_atoms'_spins": 0.98, "shells_with_the_same_sign_of_a": "8 of 8", "same_strongest_shell": true, "mean_change_in_the_largest_principal_value_percent": 1}, "r²SCAN": {"overlap_of_the_atoms'_spins": 0.84, "shells_with_the_same_sign_of_a": "8 of 8", "same_strongest_shell": false, "mean_change_in_the_largest_principal_value_percent": 10}, "PBEsol": {"overlap_of_the_atoms'_spins": 0.72, "shells_with_the_same_sign_of_a": "8 of 8", "same_strongest_shell": false, "mean_change_in_the_largest_principal_value_percent": 31}}, "host_crystal": {"space_group": "I4_1/amd", "primitive_cell_Å": ["3.2906 3.2906 2.9854", "-3.2906 -3.2906 2.9854", "3.2906 -3.2906 -2.9854"], "supercell_matrix": [[3, 1, 1], [-1, 0, 2], [-2, -3, -2]], "nearest_image_Å": 13.7}, "run_times": ["a rough start in PBEsol or PBEsol+U, an HSE06 relaxation, and the couplings in HSE06 and then in the three other methods, in VASP (180 atoms): 15,185 s on 16 vCPUs (Intel Xeon)."]}